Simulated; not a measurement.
{"formula": "V5Ga", "space_group": "Cmmm", "property": "Bader charges", "method": {"name": "r²SCAN, with Bader's analysis of the density", "program": "our DFT code", "known_error": "In our tests on over 100 crystals, our DFT code's and VASP's mean charges of an element differed by 0.01 e in the median, and by about 0.3 e at most, in perchlorates, where our DFT code's match a calculation with all the electrons."}, "notes": ["Sites are numbered by element in the order of the structure's list, and are given only where an element's atoms differ by 0.05 e or more.", "A Bader charge is not an oxidation state: in a salt it's usually smaller, and in an alloy it also counts how the atoms share the space.", "Our own script averages the atoms' charges, and gives any maximum of the density on a bond between two like atoms of a non-metal or metalloid to those atoms.", "Electrons between the atoms, as in an electride, count as an atom's unless the density has a maximum there.", "The remaining notes are on the crystal's structure and ground state.", "r²SCAN can give a metal moments that are too large, or that the real one lacks, and can choose the wrong order."], "values": {"mean_charges_e": {"V": 0.19, "Ga": -0.97}, "charges_of_unlike_sites_e": {"V1": 0.33, "V2": 0.2, "V3": 0.12}, "mean_basin_volumes_Å3": {"V": 13.0, "Ga": 17.3}}, "structure": {"cell": {"a": 4.26, "b": 12.501, "c": 3.088}, "sites": [["V", "2a", 0, 0, 0], ["V", "4i", 0, 0.3246, 0], ["V", "4j", 0, 0.1624, 0.5], ["Ga", "2c", 0.5, 0, 0.5]], "relaxed_in": "r²SCAN", "starting_structure": "a calculated one from the Alexandria database"}, "ground_state": {"method": "r²SCAN", "program": "our DFT code", "energy_above_hull_meV_per_atom": 25, "magnetic_order": "antiferromagnetic"}, "run_times": {"this_property": ["Our DFT code, r²SCAN single point with Bader charges (12 atoms, 512 k-points, spin-polarised): 47 s on 16 vCPUs (AMD EPYC)."]}}